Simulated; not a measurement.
{"formula": "Ca3TeS2", "space_group": "P-3m1", "property": "phonon spectrum", "method": {"name": "harmonic phonons by finite displacements in r²SCAN+rVV10", "program": "The DFT code for the forces and phonopy 4.13 for the interpolation, with our own scripts for the force constants and sums", "known_error": "In our tests of r²SCAN on insulators without moments, the highest optical frequency at Γ, without any longitudinal shift, was typically 1.3% from the measured one (91 crystals) and the entropy at 298 K 1.2% (62), with nine in ten within about 6 and 4%, but one soft polar mode was 30% too low."}, "notes": ["The force constants are from frozen waves at 8 distinct wavevectors, on a superlattice that is at least 16 Å across.", "The LO–TO splitting is from Born charges and ε∞ found by perturbation theory with r²SCAN.", "The optical frequencies at Γ are without the shift of the longitudinal modes.", "The sums over the modes are given whether or not the crystal survives to each temperature, and leave out anharmonicity and thermal expansion.", "An instability between the calculated wavevectors could be missed, as could a weak one to a uniform strain.", "The Debye temperature is that of a Debye spectrum with the same mean frequency, and can lie far from the usual one, which rests on the sound waves.", "The dispersion's lines are in the reciprocal axes of the conventional cell, and run from Γ up to the wave that doubles the primitive cell. A point with * is interpolated, which is least sure for the lowest branches, and can make a real mode imaginary. At ζ = 0 the longitudinal modes have their shift for that direction.", "The values leave out spin–orbit coupling.", "The remaining notes are on the crystal's structure and ground state.", "The gap in r²SCAN+rVV10 is typically 20 to 30% too narrow, by our tests.", "With spin–orbit coupling a gap in r²SCAN+rVV10 is usually too narrow, so it needn't be nearer the real one than the gap without."], "values": {"has_imaginary_modes": false, "highest_frequency_cm-1": 321, "optical_frequencies_at_gamma_cm-1": [98, 98, 127, 127, 140, 168, 168, 189, 206, 206, 212, 212, 212, 274, 298], "highest_longitudinal_frequency_at_gamma_cm-1": 321, "frequencies_at_zone_boundary_cm-1": {"A": [50, 50, 68, 68, 72, 100, 147, 147, 158, 158, 206, 207, 207, 213, 213, 261, 298, 320], "M": [77, 82, 100, 135, 148, 150, 168, 169, 170, 194, 194, 200, 217, 220, 223, 231, 251, 260], "L": [77, 90, 102, 133, 146, 156, 158, 160, 184, 189, 190, 203, 215, 216, 224, 237, 251, 262]}, "dispersion_cm-1": {"(ζ, 0, 0)": {"ζ = 0": [0, 0, 0, 98, 99, 127, 127, 140, 168, 169, 189, 206, 206, 212, 212, 274, 298, 306], "ζ = 1/8*": [37, 41, 60, 100, 104, 119, 133, 158, 166, 171, 192, 206, 209, 213, 214, 263, 279, 308], "ζ = 1/4": [63, 74, 89, 107, 116, 134, 147, 163, 177, 180, 199, 206, 209, 214, 221, 241, 248, 300], "ζ = 3/8*": [74, 84, 98, 123, 132, 156, 160, 161, 179, 191, 203, 205, 208, 216, 226, 228, 236, 282], "ζ = 1/2": [77, 82, 100, 135, 148, 150, 168, 169, 170, 194, 194, 200, 217, 220, 223, 231, 251, 260]}, "(ζ, ζ, 0)": {"ζ = 0": [0, 0, 0, 98, 99, 127, 127, 140, 168, 169, 189, 206, 206, 212, 212, 274, 298, 306], "ζ = 1/6*": [70, 83, 87, 117, 126, 140, 150, 166, 179, 181, 199, 207, 213, 217, 219, 239, 239, 292], "ζ = 1/4": [87, 93, 94, 146, 148, 150, 169, 178, 180, 189, 196, 210, 215, 217, 220, 226, 236, 262], "ζ = 1/3*": [92, 97, 97, 152, 152, 160, 179, 182, 182, 200, 200, 200, 217, 217, 222, 232, 232, 238], "ζ = 1/2": [77, 82, 100, 135, 148, 150, 168, 169, 170, 194, 194, 200, 217, 220, 223, 231, 251, 260]}, "(0, 0, ζ)": {"ζ = 0": [0, 0, 0, 98, 98, 127, 127, 141, 168, 168, 189, 206, 206, 212, 212, 265, 298, 321], "ζ = 1/8*": [15, 15, 21, 94, 94, 130, 130, 136, 167, 167, 192, 206, 206, 212, 212, 264, 298, 321], "ζ = 1/4*": [29, 29, 42, 85, 85, 124, 137, 137, 164, 164, 198, 207, 207, 213, 213, 263, 298, 320], "ζ = 3/8*": [42, 42, 61, 75, 75, 110, 143, 143, 160, 160, 204, 207, 207, 213, 213, 262, 298, 320], "ζ = 1/2": [50, 50, 68, 68, 72, 100, 147, 147, 158, 158, 206, 207, 207, 213, 213, 261, 298, 320]}}, "density_of_states": {"bin_width_cm-1": 20, "percent_of_modes": [0, 0, 1, 5, 10, 3, 6, 11, 11, 12, 18, 12, 4, 3, 2, 1]}, "mean_frequency_cm-1": 175, "mean_frequency_by_element_cm-1": {"Ca": 178, "Te": 105, "S": 204}, "debye_temperature_of_the_mean_frequency_K": 335, "widest_gap_cm-1": 0, "zero_point_energy_meV_per_atom": 32.5, "vibrational_free_energy_meV_per_atom": {"50 K": 32, "100 K": 29, "200 K": 12, "298 K": -16, "600 K": -145, "1000 K": -375}, "vibrational_entropy_J_per_K_mol_atoms": {"50 K": 2.5, "100 K": 9.7, "200 K": 22.7, "298 K": 31.8, "600 K": 48.6, "1000 K": 61.2}, "isochoric_heat_capacity_J_per_K_mol_atoms": {"50 K": 5.9, "100 K": 15.1, "200 K": 21.7, "298 K": 23.4, "600 K": 24.5, "1000 K": 24.8}, "isochoric_specific_heat_at_298_K_J_per_g_K": 0.45, "mean_on_site_force_constant_N_per_m": {"Ca": 81, "Te": 97, "S": 83}, "rms_displacement_along_one_axis_at_298_K_Å": {"Ca": 0.095, "Te": 0.089, "S": 0.09}, "rms_displacement_along_one_axis_at_0_K_Å": {"Ca": 0.051, "Te": 0.038, "S": 0.053}, "rms_displacement_by_axis_at_298_K_Å": {"Ca": {"c": 0.094, "perpendicular to c": 0.095}, "Te": {"c": 0.088, "perpendicular to c": 0.09}, "S": {"c": 0.091, "perpendicular to c": 0.09}}}, "structure": {"cell": {"a": 4.16, "c": 10.266}, "sites": [["Ca", "1a", 0, 0, 0], ["Ca", "2d", "1/3", "2/3", 0.3102], ["Te", "1b", 0, 0, 0.5], ["S", "2d", "1/3", "2/3", 0.8445]], "relaxed_in": "r²SCAN+rVV10", "starting_structure": "a calculated one from the Open Quantum Materials Database"}, "ground_state": {"method": "r²SCAN+rVV10", "program": "dft", "energy_above_hull_meV_per_atom": 46, "magnetic_order": "none"}, "notes_on_the_results": {"notes": ["The zone's boundary is listed only where a wave doubles the cell. The softest mode there has 70% of its kinetic energy on Te and 25% on Ca, and moves the atoms mostly perpendicular to c. Te moves furthest.", "The spectrum has no gap wider than 6 cm⁻¹."]}, "run_times": {"this_property": ["r²SCAN+rVV10 single point (6 atoms, 256 k-points): 9 s on 4 vCPUs (AMD EPYC).", "r²SCAN+rVV10 single point, 49 runs: from 6 s (6 atoms, 256 k-points) to 31 s (24 atoms, 64 k-points) on 16 vCPUs (AMD EPYC), summing to 14 min.", "r²SCAN DFPT permittivity and Born charges with their ground state (6 atoms, 144 k-points, further k-points of its own for the field's response): 16 s on 16 vCPUs (AMD EPYC).", "phonopy, phonon spectrum and thermal properties from given force constants (6 atoms): 2 s on 4 vCPUs (AMD EPYC).", "phonopy, phonon density of states from given force constants (6 atoms): 2 s on 4 vCPUs (AMD EPYC).", "phonopy, phonon dispersion from given force constants (6 atoms): 2 s on 4 vCPUs (AMD EPYC).", "Together these used 3.9 vCPU-hours."]}}